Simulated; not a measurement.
{"formula": "TbAuAl", "space_group": "Pnma", "property": "electric field gradients and quadrupole couplings", "method": {"name": "r²SCAN", "program": "our DFT code", "known_error": "These runs use's own PAW data, which differ from the ground state's."}, "notes": ["The gradients are for atoms at rest. Vzz is the tensor's principal value of largest size. A coupling is the size of eQVzz/h, for the isotope's tabulated quadrupole moment Q (Stone, IAEA, INDC(NDS)-0833, 2021).", "Spin–orbit coupling is left out, which can move the gradients at and beside Au. In our tests it moved some heavy elements' by next to nothing, and Bi's in Bi₂Se₃ by over half.", "In our tests on five metals of lanthanides with 4f in the core, each relaxed in both codes, our DFT code's and VASP's gradients at atoms other than the lanthanide and Pt differed by up to a quarter, and small ones and their asymmetries by more.", "Any hyperfine field from the 4f moments of Tb is left out.", "The remaining notes are on the crystal's structure and ground state.", "Tb is calculated as trivalent, with its 4f electrons held in the core, so their moment and levels are left out. Its PAW file is pslibrary's, regenerated with an added f projector that was set by agreement with VASP.", "The ground state's values with spin–orbit coupling are our DFT code's without it, plus the changes that VASP finds in r²SCAN, since our DFT code can't add it with our PAW files that hold 4f electrons in the core."], "caution": "Some of these results are doubtful; see the notes after them.", "structure": {"cell": {"a": 7.23, "b": 4.453, "c": 7.749}, "sites": [["Tb", "4c", 0.0082, 0.25, 0.1975], ["Au", "4c", 0.2884, 0.25, 0.9059], ["Al", "4c", 0.1729, 0.25, 0.5787]], "relaxed_in": "r²SCAN", "starting_structure": "a calculated one from the Materials Project"}, "values": {"sites": {"Tb": {"Vzz_1e21_V_per_m2": null}, "Au": {"Vzz_1e21_V_per_m2": 10.3, "asymmetry": 0.84, "Vzz_axis": "along a (towards a neighbouring Al)", "isotope": "197Au", "quadrupole_coupling_size_MHz": 136, "highest_NQR_line_MHz": 75.5}, "Al": {"Vzz_1e21_V_per_m2": 1.69, "asymmetry": 0.27, "isotope": "27Al", "quadrupole_coupling_size_MHz": 5.98, "highest_NQR_line_MHz": 1.77}}}, "ground_state": {"method": "r²SCAN", "program": "our DFT code", "energy_above_hull_meV_per_atom": 0, "magnetic_order_without_4f_moments": "none"}, "notes_on_the_results": {"notes": ["In 10²¹ V/m², Vzz comes out as +7.65 (asymmetry 0.37) at Tb. That isn't given as a value, since the 4f electrons are frozen as a round shell, which leaves out their own gradient.", "By Löwdin's projections in our DFT code, Au's d orbitals hold 9.50 electrons, and dxy + dx²−y² − (dxz + dyz)/2 − dz² is −0.02, with z along the axis of Vzz. These counts move charge from anions to cations, so they compare only between sites with like neighbours, and to about 0.03 electron. A positive imbalance makes Vzz more positive, but uneven p orbitals, which aren't counted, often outweigh it.", "The gradient at Au is less sure than the known error says. Those of linear gold(I) were 11 to 38% too small, and those of square-planar gold(III) up to 1.9 mm/s off, most of all where the measured one is near zero.", "At Al, a coarser mesh of k-points may change the gradient by up to a quarter, or by 0.04 × 10²¹ V/m² where it is small.", "Where the asymmetry is near 1, Vzz's sign and axis say little.", "The remaining notes are on the crystal's structure and ground state.", "Only estimates put some other structures of this formula higher, so one may still be lower. They rest partly on a stored DFT result in VASP's r²SCAN, shifted by a fit to the scale of our DFT code's r²SCAN, and partly on a structure that a learned potential relaxed, and DFT didn't."]}, "run_times": {"this_property": ["Our DFT code, r²SCAN single point with electric field gradients (12 atoms, 720 k-points): 93 s on 4 vCPUs (Intel Xeon).", "Our DFT code, r²SCAN single point with electric field gradients on a coarser k-mesh as a check (12 atoms, 360 k-points): 62 s on 4 vCPUs (Intel Xeon).", "Our DFT code, r²SCAN single point (12 atoms, 360 k-points): 13 s on 16 vCPUs (AMD EPYC).", "Together these used 14 vCPU-minutes."]}}